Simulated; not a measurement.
{"formula": "SeF", "space_group": "P1", "property": "lattice thermal conductivity", "of": {"temperature_K": 600}, "method": {"name": "the phonons' Boltzmann equation by relaxation times, with three-phonon and isotope scattering, and wave-like tunnelling between branches, on forces from r²SCAN+rVV10", "program": "The DFT code and phono3py 4.13, with our own scripts for the force constants", "known_error": "In our tests near 300 K, some in PBEsol, crystals that were too anharmonic for this method or had imaginary modes came out at 0.3 to 4 times the measured value."}, "notes": ["An element's sites are numbered in the order in which the structure lists them.", "Wavevectors q are in the reciprocal axes of the conventional cell.", "The remaining notes are on the crystal's structure and ground state.", "The gap of a halide in r²SCAN+rVV10 is typically 25 to 35% too narrow, by our tests."], "caution": "Some of these results are doubtful; see the notes after them.", "structure": {"cell": {"a": 4.84, "b": 4.476, "c": 8.126, "alpha": 85.95, "beta": 69.21, "gamma": 83.68}, "sites": [["Se", "1a", 0, 0, 0], ["Se", "1a", 0.3044, 0.6452, 0.4569], ["Se", "1a", 0.4995, 0.6561, 0.6843], ["Se", "1a", 0.8798, 0.9794, 0.5654], ["F", "1a", -0.0437, 0.36, 0.8847], ["F", "1a", 0.3178, 0.1296, 0.0058], ["F", "1a", 0.7604, 0.1733, 0.1858], ["F", "1a", 1.0683, 0.7006, 0.1444]], "relaxed_in": "r²SCAN+rVV10", "starting_structure": "a calculated one from the Alexandria database"}, "values": {"conductivity_W_per_m_K": null}, "ground_state": {"method": "r²SCAN+rVV10", "program": "dft", "energy_above_hull_meV_per_atom": 33, "magnetic_order": "none"}, "notes_on_the_results": {"notes": ["The conductivity isn't settled, since the fitted force constants give imaginary phonons, among them one of 15i cm⁻¹ at q = (3/13, 2/13, −18/91) (in the Brillouin zone of P1), with 54% of its kinetic energy on Se (21% on Se1 and 12% on Se4) and 46% on F (15% on F3 and 15% on F4), so the crystal may be unstable at 0 K in this method, though the error from the fit or the k-points can be as large in a soft mode.", "With the imaginary modes simply left out, phono3py gives 0.41 W/(m K) at 600 K, as a mean over directions, with principal values from 0.30 to 0.53. That is by relaxation times and tunnelling, and without four-phonon scattering. It may be far off, and counts as no value. In our test in DFT, five real crystals with modes of up to 110i cm⁻¹ came out at 0.3 to 1.9 times their measured conductivities.", "Its harmonic spectrum, by frozen waves, leaves it unsettled whether any mode is imaginary.", "The remaining notes are on the crystal's structure and ground state.", "The crystal's relaxation moved far from the starting structure."]}, "run_times": {"this_property": ["Drawing of randomly displaced supercells: 1 s on 4 vCPUs (AMD EPYC).", "r²SCAN+rVV10 single point, 170 runs: from 4 s (24 atoms, 18 k-points) to 22 s (32 atoms, 16 k-points) on 16 vCPUs, summing to 26 min.", "r²SCAN+rVV10 single point, 130 runs: from 15 s (24 atoms, 16 k-points) to 36 s (32 atoms, 2×2×2 k-mesh) on 4 vCPUs (Intel Xeon), summing to 55 min.", "r²SCAN DFPT permittivity and Born charges with their ground state (8 atoms, 90 k-points, further k-points of its own for the field's response): 35 s on 16 vCPUs (Intel Xeon).", "phono3py, harmonic phonons, after a fit of force constants to given forces (8 atoms, 1,183 q-points): 4.1 min on 16 vCPUs (AMD EPYC).", "phono3py, phonon Boltzmann transport by relaxation times with three-phonon scattering, after a fit of force constants to given forces (8 atoms, 1,183 q-points): 10 min on 16 vCPUs (AMD EPYC).", "Together these used 14 vCPU-hours."]}}